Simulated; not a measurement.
{"material": "amorphous SiO₂/largely crystalline HfO₂ with an oxide layer of 75% V and 25% Mg", "family": "dipole layers between amorphous silica and largely crystalline hafnia", "design": {"dopant": "Mg", "codopant": "V", "share": 75}, "added_cations_1e14_per_cm2": {"Mg": 1.81, "V": 5.44}, "method": "Learned potentials made this structure. NEP89 quenched the two films, and PET-MAD relaxed them, and then, with every mass set to 25 u, melted the middle of the stack at 5000 K, held it at 3200 K for 4.5 ps, cooled it to 1400 K in 9 ps and then to 100 K, and relaxed it. r²SCAN at 500 eV (PAW, Γ point, dipole correction) then relaxed it for up to 12 steps, towards 0.12 eV/Å. Atoms tagged 0 stayed where the potentials put them, and those tagged 2 moved as one body. The undoped stacks' and crystalline oxides' values were calculated beforehand in the DFT code, with the same PAW files. A threshold shift is the vacuum step of a blank, which is the same stack with a layer of HfO₂, less this stack's.", "check_against_measurements": "This method missed its check: for six elements, differences between mean shifts were 0.32 V off, where 0.25 was allowed and predicting no change gives 0.44. That supports a large change's direction, and not its size. The other quantities are unchecked. No measured shift was compared for V.", "limits": "There is no silicon channel, gate metal or fixed charge, and the layer was put at the interface by hand. The potentials have no explicit long-range electrostatics. PET-MAD's energies favour large dipoles more than r²SCAN's do, so it probably exaggerates differences between layers. The slab's free faces can set its gap. The melt's height is fixed by an assumed volume for each oxide, which the added thickness mostly repeats.", "note": "This is one small glass. Its step scatters from glass to glass by 0.6 to 1.2 V, depending on the layer, so only the mean of many is a prediction. A state's shares are as the DFT code divides it among the atoms, and another division would give other shares.", "zero_of_the_shifts": "The blank only adds HfO₂ to HfO₂, which should shift nothing, yet its vacuum step lies 0.26 ± 0.05 V from that of the stack with no layer, for an unknown cause. So the zero of these shifts is unsure by about that much, and those from the blank were mostly more negative than the measured ones. This layer's mean shift is negative from the blank and positive from the stack with no layer, so the calculation doesn't show which way it moves a threshold.", "threshold_shift_of_all_cells_V": {"mean": -0.154, "standard_error": 0.07, "cells": 122, "mean_from_the_stack_with_no_layer": 0.121}, "r2SCAN": {"vacuum_step_hafnia_less_silica_eV": -1.375, "slab_gap_eV": 1.365, "highest_filled_state_shares": {"O": 0.92, "Si": 0.05, "Hf": 0.0, "V": 0.02, "Mg": 0.01}, "lowest_empty_state_shares": {"O": 0.24, "Si": 0.0, "Hf": 0.02, "V": 0.74, "Mg": 0.0}, "threshold_shift_V": -0.021, "largest_force_left_eV_per_angstrom": 0.173, "dopants": {"Mg": {"effective_coordination_number": 4.0, "oxygen_bond_angstrom": 1.994, "share_of_its_oxygens_on_Si": 0.22, "share_of_its_oxygens_on_Hf": 0.44}, "V": {"effective_coordination_number": 3.9, "oxygen_bond_angstrom": 1.733, "share_of_its_oxygens_on_Si": 0.26, "share_of_its_oxygens_on_Hf": 0.52}}, "Si_O_Si_bridges": 43, "oxygens_on_one_Si": 10, "O_O_bonds": 0}, "structure_from_the_learned_potentials": {"cell_angstrom": [10.5, 10.5, 29.0], "elements": "O O Si O Si O O O O O Si Si O O O O O O O Si O O Si O O O O O Si O O O O Si O Si O Si O O Si O O O Si O O O Si O Si Si Si Si Si O O O O O O O O O Si Si Si Si O Si O Si O O O Hf O O O O O O O Hf Hf O O O O O Hf Hf O O O O O O Hf Hf O O Hf O Hf O O Hf Hf O Hf Hf O O Hf O Hf O O Hf O O O O O O Hf O Hf O O Hf O O O Hf O Hf Hf O O Hf Hf O O V O V O O V O V O O O O O V V O O Mg O O Mg O O O", "tags": "1110110010000111110001001100101010111010100110110100000000110000011111112122121211122221112122111121111112211221122212222121222211221112112221121111111111111111111111111", "positions_angstrom": [[2.244, 3.647, 11.733], [10.152, 4.346, 9.248], [2.458, 0.314, 9.236], [2.556, 7.418, 8.512], [5.632, 4.109, 16.873], [9.091, 3.735, 11.718], [2.048, 0.667, 7.685], [3.734, 3.728, 5.751], [1.469, 9.609, 9.638], [0.396, 8.59, 7.467], [4.088, 7.032, 8.161], [5.14, 9.681, 6.632], [4.251, 5.845, 7.074], [4.644, 2.557, 11.434], [3.952, 10.259, 9.593], [8.884, 6.126, 10.881], [0.237, 7.347, 9.708], [0.882, 5.89, 11.704], [7.866, 5.01, 7.362], [4.957, 4.532, 6.436], [5.914, 10.472, 7.834], [8.252, 10.464, 9.066], [1.022, 4.642, 8.325], [4.654, 8.32, 7.372], [6.973, 1.743, 10.613], [6.273, 9.022, 9.985], [7.579, 8.41, 7.663], [7.849, 2.363, 8.102], [9.549, 2.203, 11.861], [9.134, 9.117, 5.59], [8.611, 1.133, 12.689], [1.551, 3.405, 7.413], [7.465, 4.279, 9.713], [1.189, 8.236, 8.815], [5.368, 0.108, 11.86], [10.239, 6.977, 11.209], [4.236, 8.309, 11.402], [7.139, 3.821, 8.182], [3.52, 5.825, 11.556], [9.204, 5.132, 5.219], [2.153, 5.126, 11.092], [6.347, 9.361, 5.557], [3.873, 10.435, 5.959], [2.137, 4.979, 9.454], [4.926, 9.582, 10.704], [7.524, 7.031, 5.476], [6.013, 6.446, 12.059], [0.356, 2.195, 12.871], [2.306, 0.413, 6.101], [2.349, 1.627, 10.18], [7.704, 5.474, 5.814], [7.001, 9.549, 8.657], [0.225, 5.644, 5.607], [2.143, 3.384, 5.871], [7.676, 8.526, 6.037], [5.615, 3.677, 7.652], [6.231, 4.824, 5.407], [2.024, 1.841, 5.368], [4.914, 6.625, 9.497], [9.572, 1.705, 10.307], [0.423, 7.21, 5.151], [0.58, 5.734, 7.201], [1.295, 9.807, 5.435], [1.266, 4.502, 5.042], [0.193, 8.676, 5.876], [4.722, 6.778, 11.119], [8.934, 4.629, 10.332], [8.154, 1.505, 9.493], [9.946, 8.156, 12.163], [5.921, 1.627, 11.852], [2.867, 1.289, 12.802], [3.048, 2.29, 11.491], [9.071, 6.868, 22.123], [2.062, 5.313, 18.369], [7.322, 9.62, 23.897], [5.574, 8.332, 23.517], [7.246, 3.039, 20.023], [2.076, 4.348, 21.933], [8.674, 10.355, 17.937], [3.825, 1.938, 23.956], [0.696, 10.097, 13.175], [0.401, 3.384, 20.137], [7.394, 5.56, 20.259], [9.078, 3.089, 23.521], [0.323, 0.504, 22.422], [5.579, 4.34, 21.936], [0.327, 1.938, 23.95], [3.78, 0.278, 20.203], [3.144, 9.011, 15.808], [7.073, 0.379, 20.308], [9.072, 8.332, 23.515], [8.996, 7.676, 20.153], [3.819, 9.622, 23.891], [7.323, 7.18, 23.944], [4.118, 2.971, 20.017], [4.981, 8.041, 17.757], [3.89, 5.534, 20.271], [3.751, 8.226, 20.025], [7.323, 5.749, 22.417], [5.379, 8.814, 15.984], [7.134, 8.239, 19.861], [10.163, 5.923, 19.976], [5.556, 9.347, 19.783], [2.215, 10.454, 17.971], [1.902, 9.376, 19.856], [3.82, 7.182, 23.943], [3.823, 4.377, 23.889], [2.292, 3.947, 19.826], [8.869, 4.882, 15.788], [0.319, 9.623, 23.888], [3.822, 5.751, 22.417], [9.055, 4.084, 19.713], [0.664, 0.413, 20.291], [7.327, 1.936, 23.958], [3.824, 0.504, 22.429], [0.325, 4.379, 23.884], [3.61, 6.808, 18.613], [5.577, 9.59, 21.938], [2.074, 6.87, 22.119], [5.578, 3.086, 23.524], [2.076, 1.618, 22.135], [7.459, 8.75, 16.212], [5.573, 6.864, 22.127], [0.302, 8.354, 20.248], [2.071, 9.594, 21.933], [9.076, 4.343, 21.934], [2.076, 3.09, 23.519], [5.576, 1.615, 22.142], [3.933, 1.499, 18.594], [5.242, 10.46, 14.762], [9.074, 1.619, 22.137], [7.325, 0.501, 22.43], [5.521, 7.284, 14.764], [9.416, 4.82, 17.811], [5.72, 2.868, 18.041], [2.072, 8.334, 23.512], [8.846, 0.229, 14.957], [5.69, 4.325, 19.827], [0.322, 5.753, 22.411], [7.328, 4.376, 23.892], [9.067, 9.594, 21.937], [7.323, 1.458, 18.699], [0.368, 6.324, 17.859], [0.324, 7.183, 23.939], [8.933, 2.982, 14.89], [1.354, 0.97, 13.638], [1.894, 7.844, 18.114], [6.788, 7.017, 13.573], [7.102, 4.676, 16.63], [0.174, 9.16, 16.263], [1.821, 9.808, 16.423], [2.182, 2.456, 18.452], [8.957, 9.097, 16.943], [9.268, 7.743, 18.047], [9.113, 2.305, 18.516], [4.91, 5.173, 17.917], [5.002, 3.524, 15.507], [6.356, 1.979, 13.426], [5.239, 1.617, 15.282], [8.047, 1.595, 14.482], [7.948, 5.967, 14.291], [6.856, 1.601, 15.954], [0.401, 1.75, 18.986], [10.463, 6.07, 15.948], [1.594, 0.773, 15.388], [9.154, 9.547, 13.095], [5.622, 0.153, 18.196], [7.44, 8.5, 13.34], [4.109, 1.378, 16.472]]}, "structure_after_r2SCAN": {"cell_angstrom": [10.5, 10.5, 29.0], "elements": "O O Si O Si O O O O O Si Si O O O O O O O Si O O Si O O O O O Si O O O O Si O Si O Si O O Si O O O Si O O O Si O Si Si Si Si Si O O O O O O O O O Si Si Si Si O Si O Si O O O Hf O O O O O O O Hf Hf O O O O O Hf Hf O O O O O O Hf Hf O O Hf O Hf O O Hf Hf O Hf Hf O O Hf O Hf O O Hf O O O O O O Hf O Hf O O Hf O O O Hf O Hf Hf O O Hf Hf O O V O V O O V O V O O O O O V V O O Mg O O Mg O O O", "tags": "1110110010000111110001001100101010111010100110110100000000110000011111112122121211122221112122111121111112211221122212222121222211221112112221121111111111111111111111111", "positions_angstrom": [[2.188, 3.676, 11.702], [10.143, 4.35, 9.24], [2.417, 0.31, 9.232], [2.556, 7.418, 8.512], [5.199, 4.073, 16.346], [9.026, 3.76, 11.69], [2.048, 0.667, 7.685], [3.734, 3.728, 5.751], [1.436, 9.61, 9.637], [0.396, 8.59, 7.467], [4.088, 7.032, 8.161], [5.14, 9.681, 6.632], [4.251, 5.845, 7.074], [4.588, 2.655, 11.217], [3.914, 10.227, 9.453], [8.842, 6.163, 10.824], [0.251, 7.364, 9.741], [0.794, 5.854, 11.706], [7.866, 5.01, 7.362], [4.957, 4.532, 6.436], [5.914, 10.472, 7.834], [8.268, 10.444, 9.067], [1.022, 4.642, 8.325], [4.654, 8.32, 7.372], [6.946, 1.757, 10.483], [6.243, 9.011, 9.959], [7.579, 8.41, 7.663], [7.849, 2.363, 8.102], [9.49, 2.231, 11.832], [9.134, 9.117, 5.59], [8.535, 1.132, 12.589], [1.551, 3.405, 7.413], [7.44, 4.296, 9.701], [1.189, 8.236, 8.815], [5.237, 0.195, 11.677], [10.196, 6.982, 11.219], [4.163, 8.343, 11.327], [7.139, 3.821, 8.182], [3.421, 5.894, 11.557], [9.204, 5.132, 5.219], [2.086, 5.15, 11.085], [6.347, 9.361, 5.557], [3.873, 10.435, 5.959], [2.12, 5.004, 9.449], [4.863, 9.588, 10.594], [7.524, 7.031, 5.476], [5.958, 6.458, 11.906], [0.293, 2.248, 12.828], [2.306, 0.413, 6.101], [2.3, 1.557, 10.257], [7.704, 5.474, 5.814], [7.001, 9.549, 8.657], [0.225, 5.644, 5.607], [2.143, 3.384, 5.871], [7.676, 8.526, 6.037], [5.615, 3.677, 7.652], [6.231, 4.824, 5.407], [2.024, 1.841, 5.368], [4.894, 6.6, 9.479], [9.569, 1.736, 10.276], [0.423, 7.21, 5.151], [0.58, 5.734, 7.201], [1.295, 9.807, 5.435], [1.266, 4.502, 5.042], [0.193, 8.676, 5.876], [4.625, 6.805, 11.065], [8.91, 4.658, 10.306], [8.178, 1.494, 9.45], [9.902, 8.103, 12.246], [5.83, 1.689, 11.63], [2.937, 1.504, 12.918], [3.022, 2.343, 11.481], [8.451, 6.784, 21.538], [1.471, 5.365, 17.938], [6.701, 9.536, 23.312], [4.954, 8.248, 22.932], [6.675, 2.943, 19.442], [1.456, 4.264, 21.349], [8.229, 10.249, 17.652], [3.205, 1.854, 23.371], [0.731, 10.215, 12.635], [-0.201, 3.259, 19.575], [6.792, 5.478, 19.683], [8.458, 3.005, 22.937], [-0.297, 0.42, 21.838], [4.959, 4.256, 21.352], [-0.293, 1.854, 23.366], [3.222, 0.212, 19.63], [2.757, 8.977, 15.241], [6.386, 0.326, 19.679], [8.452, 8.248, 22.931], [8.391, 7.662, 19.602], [3.198, 9.538, 23.306], [6.702, 7.096, 23.359], [3.492, 2.898, 19.434], [4.555, 7.954, 17.366], [3.336, 5.442, 19.713], [3.125, 8.127, 19.482], [6.703, 5.665, 21.832], [4.868, 8.965, 15.679], [6.542, 8.174, 19.444], [9.608, 5.885, 19.578], [4.953, 9.268, 19.2], [1.803, 10.352, 17.481], [1.367, 9.341, 19.295], [3.2, 7.098, 23.358], [3.203, 4.293, 23.304], [1.67, 3.871, 19.255], [8.523, 4.865, 15.455], [-0.301, 9.539, 23.303], [3.202, 5.667, 21.832], [8.476, 4.025, 19.175], [0.056, 0.3, 19.71], [6.707, 1.852, 23.373], [3.204, 0.42, 21.844], [-0.295, 4.295, 23.3], [3.13, 6.698, 18.068], [4.957, 9.506, 21.354], [1.454, 6.786, 21.534], [4.958, 3.002, 22.939], [1.456, 1.534, 21.55], [6.909, 8.931, 15.83], [4.953, 6.78, 21.542], [-0.234, 8.22, 19.093], [1.451, 9.51, 21.348], [8.455, 4.259, 21.349], [1.456, 3.006, 22.934], [4.956, 1.531, 21.557], [3.331, 1.458, 18.0], [4.896, 10.499, 14.289], [8.454, 1.534, 21.553], [6.705, 0.417, 21.845], [5.185, 7.473, 14.412], [9.021, 4.862, 17.406], [5.119, 2.803, 17.499], [1.452, 8.25, 22.928], [8.55, 0.171, 14.844], [5.116, 4.219, 19.264], [-0.298, 5.669, 21.827], [6.708, 4.292, 23.307], [8.447, 9.509, 21.352], [6.752, 1.406, 18.066], [-0.153, 6.493, 17.451], [-0.296, 7.099, 23.354], [8.665, 2.927, 14.712], [1.286, 0.957, 13.466], [1.577, 7.834, 17.259], [6.564, 7.204, 13.386], [6.706, 4.561, 16.286], [-0.327, 8.913, 15.906], [1.382, 9.421, 16.076], [1.572, 2.389, 17.854], [8.423, 9.074, 16.524], [8.449, 7.573, 17.465], [8.514, 2.286, 17.887], [4.387, 5.12, 17.342], [4.654, 3.539, 14.935], [6.243, 2.034, 13.179], [4.787, 1.63, 14.768], [7.768, 1.553, 14.324], [7.638, 6.132, 14.154], [6.427, 1.564, 15.628], [-0.223, 1.656, 18.382], [10.094, 6.068, 15.557], [1.053, 0.52, 15.121], [9.063, 9.6, 12.957], [4.991, 0.015, 17.506], [7.278, 8.65, 13.065], [3.564, 1.439, 15.865]]}, "run_times": ["melt and quench of 2 cells with the learned potential PET-MAD, 64 runs (169 atoms): 4,422 to 5,879 s each on 4 vCPUs (AMD EPYC).", "r²SCAN relaxation, 128 runs (169 atoms): 109 to 1,428 s each on 16 vCPUs (AMD EPYC, Intel Xeon).", "HSE06 single point, 4 runs (169 atoms): 686 to 1,022 s each on 16 vCPUs (AMD EPYC)."]}